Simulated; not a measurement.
{"formula": "Na3Ba3Bi2As", "space_group": "P-62m", "property": "relaxed structure and formation energy", "method": {"name": "r²SCAN+rVV10", "program": "dft"}, "notes": ["A learned potential took the relaxation's first steps, and DFT finished it. No distortion of lower symmetry was looked for, except any that an order of spins or orbitals brings, so the crystal may be unstable against one.", "The values with spin–orbit coupling rest on a further run, with no atom moved. All the others leave it out.", "The hull is built from a list of measured and predicted phases of these elements, in the same method. Most of those were relaxed by a learned potential and then loosely by DFT, which in a few left the potential's cell as it was.", "Without spin–orbit coupling, which lowers free atoms of Tl, Pb, Bi and Po, the cohesive energy is too high.", "Our list of phases has no other structure of this formula, so none was compared.", "Its two gaps alone don't show whether spin–orbit coupling has inverted the bands.", "Without spin–orbit coupling, the gap in r²SCAN+rVV10 of a compound of Pb, Bi or Po can be far wider than the real one, as it is in PbTe and Bi₂Te₃.", "With spin–orbit coupling a gap in r²SCAN+rVV10 is usually too narrow, unless the bands are inverted, so it needn't be nearer the real one than the gap without."], "values": {"formation_energy_eV_per_atom": -0.986, "energy_above_hull_meV_per_atom": 21, "cohesive_energy_eV_per_atom": 3.01, "band_gap_eV": 0.82, "gap_is_direct": true, "least_direct_gap_eV": 0.82, "density_g_per_cm3": 5.2, "volume_Å3_per_atom": 34.52, "magnetic_order": "none", "formation_energy_with_spin_orbit_eV_per_atom": -0.977, "band_gap_with_spin_orbit_eV": 0.57, "least_direct_gap_with_spin_orbit_eV": 0.57, "dimensions_of_bonding": 3, "is_polar": false, "nearest_neighbours_Å": {"Na–As": 3.19, "Na–Bi": 3.33, "Ba–As": 3.37}, "neighbours": {"Na": "2 As at 3.19 Å and 2 Bi at 3.33 Å", "Ba": "1 As at 3.37 Å and 4 Bi at 3.60 Å", "Bi": "3 Na at 3.33 Å and 6 Ba at 3.60 Å", "As": "6 Na at 3.19 Å and 3 Ba at 3.37 Å"}, "shortest_distances_of_other_pairs_Å": {"Na–Na": 3.41, "Na–Ba": 3.86}, "lowest_mixture_of_other_formulas": [{"formula": "NaBaBi", "space_group": "P-62m", "share_of_atoms": 0.667, "formation_energy_eV_per_atom": -0.97, "structure_is_from": "the Materials Project"}, {"formula": "NaBaAs", "space_group": "P-62m", "share_of_atoms": 0.333, "formation_energy_eV_per_atom": -1.082, "structure_is_by_analogy": true}], "energy_above_that_mixture_meV_per_atom": 21}, "structure": {"cell": {"a": 8.454, "c": 5.019}, "sites": [["Na", "3f", 0.2327, 0, 0], ["Ba", "3g", 0.6017, 0, 0.5], ["Bi", "2c", "1/3", "2/3", 0], ["As", "1b", 0, 0, 0.5]], "relaxed_in": "r²SCAN+rVV10", "before_relaxation": {"source": "a calculated one from the Open Quantum Materials Database", "space_group": "P-62m", "cell": {"a": 8.536, "c": 5.058}, "sites": [["Na", "3f", 0.2335, 0, 0], ["Ba", "3g", 0.6038, 0, 0.5], ["Bi", "2c", "1/3", "2/3", 0], ["As", "1b", 0, 0, 0.5]]}}, "notes_on_the_results": {"notes": ["The formation energy is relative to bcc Na, bcc Ba, rhombohedral Bi and grey As.", "No moments survive from a start with parallel spins.", "The band gap is direct, at Γ."], "on_the_method": {"known_error": "On compounds with a large volume per atom in our tests, it missed measured formation enthalpies by 0.06 eV per atom and volumes by 1.7% on average. Its competing phases and elements may have used any of our builds. Put on one zero, their energies agreed within 0.13 meV per atom in nine of ten, but about one magnetic run in fifty ended in another state."}}, "run_times": {"relaxation_and_ground_state": ["The learned potential PET-MAD, first guess at the structure, which DFT may not use (9 atoms): 10 s on 4 vCPUs (AMD EPYC).", "r²SCAN+rVV10 single point, 3 runs (9 atoms): from 14 s (45 k-points) to 24 s (200 k-points) on 4 vCPUs (Intel Xeon), summing to 61 s.", "r²SCAN+rVV10 relaxation (9 atoms, 96 k-points, 6 steps): 36 s on 4 vCPUs (Intel Xeon).", "r²SCAN+rVV10 single point with band energies (9 atoms, 96 k-points, bands at 72 k-points): 17 s on 16 vCPUs (Intel Xeon).", "r²SCAN+rVV10 single point with band energies (9 atoms, 96 k-points, bands at 3 k-points): 13 s on 4 vCPUs (Intel Xeon).", "r²SCAN+rVV10+SOC single point with band energies, 2 runs (9 atoms, 45 k-points): 5 s (with a search for the band edges over many further k-points) and 21 s (bands at 9 k-points) on 16 vCPUs.", "Together these used 19 vCPU-minutes."]}}